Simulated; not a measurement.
{"formula": "Mg2Ir2Ge3", "space_group": "C2/m", "property": "optical response and colour of a metal", "method": {"name": "r²SCAN", "program": "dft", "known_error": "In our tests on 21 metals, its reflectance near 633 nm missed the measured one by 4 percentage points in the median, but by 19 to 28 in copper, TiN and AuAl₂, and in an earlier test by 38 in VN."}, "notes": ["The spectrum is that of independent particles, without local fields or spin–orbit coupling. The free electrons' damping isn't calculated, but taken as 0.1 eV. The transitions between bands are smeared by 0.1 eV, and their lifetimes, which would smooth peaks and dips, are left out.", "A reflectance is a flat surface's at normal incidence, and the colour is that of its mirror reflection in daylight. They and ε are means over polarisations. The film is free-standing and has that mean ε, and the sunlight is AM1.5G. The sphere is far smaller than the wavelength, and a value for a range is a mean over photon energy.", "The lowest plasmon is taken as the first energy at which ε₁ rises through zero with an ε₂ under 2, or under 5 if that zero is sharp. The strongest peak of energy loss can lie far higher. Over 8 eV ε₁ often grazes zero, so the plasmon can be many eV wide, and another zero could have counted. Its energy hasn't been tested against measurement."], "structure": {"cell": {"a": 9.467, "b": 3.945, "c": 6.848, "beta": 113.05}, "sites": [["Mg", "4i", 0.3344, 0, 0.1878], ["Ir", "4i", 0.3708, 0, 0.7835], ["Ge", "2a", 0, 0, 0], ["Ge", "4i", 0.1254, 0, 0.4616]], "relaxed_in": "r²SCAN", "starting_structure": "a calculated one from the Alexandria database"}, "values": {"unscreened_plasma_energy_of_free_electrons_eV": 4.72, "least_unscreened_plasma_energy_over_polarisations_eV": 3.73, "polarisation_of_plasmon_and_onset": "in the direction in which the crystal conducts best", "lowest_plasmon_eV": 18.93, "interband_onset_eV": null, "reflectance_percent": {"450 nm": 42, "550 nm": 43, "633 nm": 47, "650 nm": 48}, "permittivity_at_633_nm": {"ε1": 1.5, "ε2": 14}, "interband_ε2": {"0.5 eV": 34, "0.75 eV": 28, "1 eV": 21, "1.25 eV": 20, "1.5 eV": 17, "2 eV": 14, "3 eV": 13, "5 eV": 11}, "colour_CIELAB": {"L*": 72, "a*": 2, "b*": 2, "C*": 3}, "sunlight_absorbed_by_an_opaque_piece_percent": 48, "daylight_through_a_10_nm_film_percent": 33, "width_of_hyperbolic_range_eV": 0.0, "absorption_of_a_small_sphere_in_water_um2_per_um3": {"400 to 700 nm": 15, "700 to 1350 nm": 7.0}, "mean_interband_ε2_from_800_to_2500_nm": 24}, "ground_state": {"method": "r²SCAN", "program": "dft", "energy_above_hull_meV_per_atom": 59, "magnetic_order": "none"}, "notes_on_the_results": {"notes": ["The free electrons' plasma energy is 4.72 eV (5.5 along b, 4.7 at 7° from c and 3.7 nearly perpendicular to the bc plane). The plasmon is given for light polarised in the direction in which the crystal conducts best. That polarisation's ε₁ first rises through zero at 2.43 eV, but with an ε₂ of 14 that is too damped to count as a plasmon. The lowest zero that is sharp, or has little loss, is the plasmon at 18.93 eV.", "For light polarised in the direction in which the crystal conducts best, the ε₂ of the transitions between bands is already over 1 at 0.3 eV, the lowest energy that is looked at, so no onset is given. A clear window, in which it stays under 1 just above the plasmon, is looked for only where the plasmon lies under 5 eV.", "At 633 nm, by axis, ε is −5.2 + 17i along b, 2.2 + 11i at 20° from c and 7.5 + 16i at 43° from a. Depending on the polarisation, the reflectance runs from 37 to 58%, a contrast of 20 points by the unrounded values.", "The absorption of a small sphere of it in water has no strong, clear peak between 0.5 and 5 eV, but rises to 45 μm² per μm³ by 5 eV. The sphere's plasmon needs ε₁ near −3.5 and a small ε₂.", "From 0.78 eV to 2.43 eV, ε₁ is negative for one polarisation and positive for another, and that is the widest of several such stretches. But to count as hyperbolic it has to be larger in size than ε₂ in both, and no such range is 0.05 eV wide. Within that stretch it comes nearest at 1.04 eV, where ε is −12 + 18i at 7° from c and 7.2 + 19i nearly perpendicular to the bc plane."]}, "run_times": {"this_property": ["r²SCAN single point with independent-particle optics (7 atoms, 525 k-points, 95 bands, k·p interpolation between the k-points): 91 s on 4 vCPUs (AMD EPYC)."]}}